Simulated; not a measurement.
{"formula": "SnTa2O6", "space_group": "C2/c", "property": "point defect", "of": {"defect": "Ni on Ta's site"}, "method": {"name": "r²SCAN supercell at one k-point, searched from several starting structures in PBEsol, corrected for its size, and set against HSE06's band edges", "program": "VASP 6.6.1, with our DFT code for the band edges and the permittivity, and pydefect 0.10.1 for the correction", "known_error": "Twenty-nine levels of Ti to Cu, nearly all in tetrahedral semiconductors, were 0.2 eV from measured ones on average, but both in gaps of over 3.5 eV were 0.8 too high; formation energies were 0.5 eV off for Schottky and Frenkel pairs, nearly all in halides, and a like calculation of neutral oxygen vacancies was 0.8 eV off."}, "notes": ["Charges from +1 to −4 were calculated, in a supercell of 72 atoms whose images lie 10.4 Å apart. There, at one mean-value k-point, away from Γ, VASP relaxed 26 defect structures with PBEsol, and then, with r²SCAN, the best at each charge that the defect held. A relaxation stops, often at its first step in the second functional, once it is predicted to gain under 4 meV more in the first or 8 meV in the second, and that gain is counted. One that runs out of steps may have up to 50 meV left. The size correction (after Kumagai and Oba) uses a static permittivity of 21 to 123 by axis.", "Where Ni has a partly filled d or f shell, its levels are less sure, since r²SCAN misplaces such a shell.", "Only the nearest neighbours are listed, so longer bonds may be left out. In such a compound of Ta, HSE06's gap may be too wide as well as too narrow, and the levels' depths err with it. The edges' error also passes into the formation energies of charged states, and of those with a shallow or localised carrier.", "The remaining notes are on the crystal's structure and ground state.", "The gap in r²SCAN is typically 20 to 30% too narrow, by our tests."], "caution": "Some of these results are doubtful; see the notes after them.", "structure": {"cell": {"a": 17.264, "b": 4.87, "c": 5.556, "beta": 91.38}, "sites": [["Sn", "4e", 0, 0.2289, 0.25], ["Ta", "8f", 0.1699, 0.2434, 0.6635], ["O", "8f", 0.073, 0.08, 0.5945], ["O", "8f", 0.1442, 0.4594, 0.928], ["O", "8f", 0.2188, 0.062, 0.3515]], "relaxed_in": "r²SCAN", "starting_structure": "a calculated one from the Materials Project"}, "values": {"host_band_gap_eV": 3.03, "stable_charges": null, "transition_levels": [{"charges": "0/-2", "above_valence_band_eV": null, "below_conduction_band_eV": null}, {"charges": "-2/-3", "above_valence_band_eV": 0.42, "below_conduction_band_eV": 2.62}], "formation_energy_with_fermi_level_at_valence_band_top_eV": {"0": null, "-1": 5.28, "-2": 5.36, "-3": 5.78}, "formation_energy_with_fermi_level_in_mid_gap_eV": 1.23, "growth_for_these_energies": {"favours_the_defect": "most", "chemical_potentials_from_elements_at_0_K_eV": {"Ni": -0.04, "Ta": -4.41}, "in_equilibrium_with": ["solid SnO₂ from the Materials Project", "solid NiTa₂O₆ from the Materials Project"]}, "unpaired_electrons": {"-2": 3, "-3": 2}}, "ground_state": {"method": "r²SCAN", "program": "our DFT code", "energy_above_hull_meV_per_atom": 0, "magnetic_order": "none"}, "notes_on_the_results": {"notes": ["Aligned by the mean electrostatic potential, HSE06's valence-band top lies 0.29 eV below r²SCAN's, and its conduction-band bottom 0.33 eV above r²SCAN's, whose gap is 2.42 eV with the supercell's settings. These values leave out spin–orbit coupling, which narrows the ground state's gap by 0.05 eV. Unless it is said below, a deep level stays put while those edges move, so its depth changes by that edge's shift.", "The level (0/−2) isn't given: a further hole may well be held like the one before it, but this method can't show how deeply. At a charge of −2 the hole has a wide orbital made of the band's own states, so that hole's energy is counted from the valence-band top, and moves with it from r²SCAN to HSE06.", "At a charge of −3, with two unpaired electrons and 85% of the atoms' spin on one Ni, it has 6 O at 1.96 to 2.15 Å, where Ta had 6 O at 1.87 to 2.15 Å. At a charge of −2, with three unpaired electrons and 62% of the atoms' spin on one Ni, it has 6 O at 1.96 to 2.17 Å, where Ta had 6 O at 1.87 to 2.15 Å. At a charge of +1, it has 6 O at 1.86 to 2.04 Å, where Ta had 6 O at 1.87 to 2.15 Å.", "The following capture's numbers are only for information, and aren't settled, since a carrier has a wide orbital, which so small a cell confines. At a charge of −2 the defect can capture an electron from the conduction-band bottom, which frees 2.62 eV. The atoms then move, by 2.1 amu^½ Å in mass-weighted distance, and give 0.45 eV to phonons, so the emission peaks at 2.17 eV. Of that relaxation, 0.23 eV is the correction for the cell's size, mostly for the ions' polarisation beyond it. The motion and its forces are only those within the cell. By the forces that set off that motion, the phonons' mean energy is 58 meV, and so the Huang–Rhys factor is 7.7. That makes the band 0.38 eV wide at half its height in the cold, and 0.42 eV at 300 K. The two states' parabolas cross 2.6 eV up, which is the classical barrier to capture without light. Any error in HSE06's gap passes into these energies.", "These further numbers aren't settled. A state at a charge of 0 isn't counted, since some of the charge is in a band. If it is counted, then by r²SCAN's own states, at +1, 0, −1, −2, −3 and −4, (0/−1) lies 0.00 eV inside the valence band, and (+1/−2) lies 0.12 eV above the valence-band top. A carrier in a wide orbital is counted from its band edge there, and moves with it from r²SCAN to HSE06. The energy of so spread a hole depends on the cell. At its one k-point, the perfect crystal's highest filled level lies 0.09 eV below the valence-band top.", "The energy at a charge of +1 turns on whether one of its orbitals shifts with a band edge from r²SCAN to HSE06, so neither that nor its levels are settled. Whether a charge more positive than 0 is stable isn't known, since that turns on an energy that this method can't give.", "These numbers aren't settled, and are only for information. The charges that came out stable are +1, −2 and −3. With the Fermi level at the valence-band top, the formation energy came out at 4.99 eV at a charge of +1 and 5.27 eV or less at 0. A bound isn't a run's energy, but that of the next charge with a weakly bound carrier added. Counted from the valence-band top, the runs put the level (+1/−2) at 0.12 eV.", "O₂ is taken as no richer than at 1000 K and 1 bar, and all else is at 0 K. With the Fermi level less than 1.11 eV below the conduction-band bottom its energy is below zero, so it would form until it had pushed the Fermi level back.", "The remaining notes are on the crystal's structure and ground state.", "The crystal's relaxation began in space group Cc with 18 atoms in the primitive cell, and ended within 0.03 Å of the higher symmetry of space group C2/c."]}, "run_times": {"this_property": ["Our DFT code, r²SCAN single point (18 atoms, 36 k-points): 8 s on 4 vCPUs (AMD EPYC).", "Our DFT code, HSE06 single point with band energies (18 atoms, 36 k-points, bands at 3 k-points): 67 s on 16 vCPUs (AMD EPYC).", "Our DFT code, r²SCAN single point with band energies (18 atoms, 100 k-points, bands at 4 k-points): 13 s on 4 vCPUs (AMD EPYC).", "Our DFT code, r²SCAN DFPT Γ-point phonons, permittivity and Born charges with their ground state (18 atoms, 72 k-points, further k-points of its own for the field's response): 49 s on 16 vCPUs (AMD EPYC).", "pydefect, finite-size charge corrections, 29 runs: 2 to 4 s each on 4 vCPUs (AMD EPYC), summing to 79 s.", "Its runs, timed or not, include those on the perfect crystal, and any on an element, but not those behind its hull of competing phases."]}}